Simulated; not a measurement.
{"formula": "CaMgPd4Sn2", "space_group": "R-3m", "property": "plasma frequency and Fermi velocity", "method": {"name": "r²SCAN", "program": "The DFT code and BoltzTraP2 26.3.1", "known_error": "In our tests on 28 metals, its plasma frequencies missed the measured ones by 13% in the median and were mostly too high, most of all in the magnets Fe and FeSn, at 1.7 and 2.6 times the measured."}, "notes": ["BoltzTraP2 interpolated the bands from 1030 irreducible k-points. The sums over the Fermi surface are at 300 K, without spin–orbit coupling. The plasma frequency is Drude's, unscreened. All electrons are taken to have one mean free path λ, which isn't calculated. Correlations that make electrons heavier are left out."], "structure": {"cell": {"a": 4.584, "c": 24.187}, "sites": [["Ca", "3a", 0, 0, 0], ["Mg", "3b", 0, 0, 0.5], ["Pd", "6c", 0, 0, 0.1296], ["Pd", "6c", 0, 0, 0.393], ["Sn", "6c", 0, 0, 0.2459]], "relaxed_in": "r²SCAN", "starting_structure": "a calculated one from the Alexandria database"}, "values": {"plasma_frequency_eV": 6.17, "rms_fermi_velocity_1e5_m_per_s": 8.57, "resistivity_times_mean_free_path_1e-16_ohm_m2": 11.4, "lowest_plasma_frequency_eV": 5.39, "highest_plasma_frequency_eV": 6.53, "resistivity_times_mean_free_path_along_best_axis_1e-16_ohm_m2": 10.3, "resistivity_times_mean_free_path_along_worst_axis_1e-16_ohm_m2": 14.8}, "ground_state": {"method": "r²SCAN", "program": "dft", "energy_above_hull_meV_per_atom": 28, "magnetic_order": "none"}, "notes_on_the_results": {"notes": ["The plasma frequency is 6.53 eV in the ab plane and 5.39 along c, with a root mean square of 6.17. On their own k-mesh, these sums have 0.36 states per eV and atom at the Fermi level.", "The resistivity times λ is 10.3 × 10⁻¹⁶ Ω m² in the ab plane and 14.8 along c, with a harmonic mean of 11.4."]}, "run_times": {"this_property": ["r²SCAN single point with band energies, 2 runs (8 atoms, 392 k-points): 20 s (bands at 58 k-points) and 29 s (bands at 144 k-points) on 4 vCPUs (AMD EPYC).", "r²SCAN single point with band energies, 5 runs (8 atoms, 392 k-points): from 15 s (bands at 320 k-points) to 25 s (bands at 1,030 k-points) on 16 vCPUs (AMD EPYC), summing to 90 s.", "BoltzTraP2, band interpolation and Boltzmann transport, 4 runs (8 atoms, 5 bands): from 10 s (58 irreducible k-points) to 16 s (1,030 irreducible k-points) on 4 vCPUs (AMD EPYC), summing to 49 s.", "Together these used 31 vCPU-minutes."]}}